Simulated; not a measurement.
{"formula": "La4N2Te3", "space_group": "C2/m", "property": "spin–orbit splittings at the band edges", "method": {"name": "r²SCAN with spin–orbit coupling", "program": "dft", "known_error": "In our tests on 11 semiconductors with no atom heavier than tellurium, r²SCAN's split-off energies were typically 5% under the measured ones (in Carrier and Wei, arXiv:cond-mat/0403409), while its gaps are usually too narrow, and its spin splittings have had only one test against measurement (Sakano et al., arXiv:1205.3005)."}, "notes": ["The bands, and so the gap, were made self-consistent with spin–orbit coupling, with no atom moved.", "The crystal has an inversion, which with time reversal keeps every level twofold, so no band's spins are split.", "Coordinates of k are in the reciprocal axes of the conventional cell.", "The remaining notes are on the crystal's structure and ground state.", "Without spin–orbit coupling, a narrow gap in r²SCAN+rVV10 of a compound of Sb, Te, Hg or Tl can be too wide as well as too narrow.", "With spin–orbit coupling a gap in r²SCAN+rVV10 is usually too narrow, so it needn't be nearer the real one than the gap without."], "caution": "The crystal's structure or ground state is in some doubt; see the notes after the results.", "values": {"r²SCAN_gap_without_the_coupling_eV": 1.16, "r²SCAN_gap_with_the_coupling_eV": 1.02, "valence_top_at": "Γ", "conduction_bottom_at": "zone-boundary point k = (1, 0, 0)", "valence_spin_splitting_meV": 0, "valence_spin_splitting_coefficient_α_eV_Å": 0, "conduction_spin_splitting_meV": 0, "conduction_spin_splitting_coefficient_α_eV_Å": 0}, "structure": {"cell": {"a": 14.354, "b": 4.306, "c": 9.781, "beta": 121.31}, "sites": [["La", "4i", 0.1255, 0, 0.4139], ["La", "4i", 0.3086, 0, 0.8628], ["N", "4i", 0.3066, 0, 0.6359], ["Te", "2a", 0, 0, 0], ["Te", "4i", 0.3863, 0, 0.2783]], "relaxed_in": "r²SCAN+rVV10", "starting_structure": "a calculated one from the Alexandria database"}, "ground_state": {"method": "r²SCAN+rVV10", "program": "dft", "energy_above_hull_meV_per_atom": 33, "magnetic_order": "none"}, "notes_on_the_results": {"notes": ["Without the coupling, neither edge is a threefold level that lies clear of the other bands, so no split-off energy is given.", "The remaining notes are on the crystal's structure and ground state.", "The crystal lies 33 meV per atom above another structure of this formula, one from the Materials Project in space group Pnma."]}, "run_times": {"this_property": ["r²SCAN single point, 2 runs (9 atoms): 12 s (48 k-points) and 20 s (144 k-points) on 4 vCPUs (AMD EPYC).", "r²SCAN single point with band energies (9 atoms, 48 k-points, bands at 86 k-points): 10 s on 16 vCPUs (AMD EPYC).", "r²SCAN single point with band energies, 2 runs (9 atoms, 48 k-points): 13 s (bands at 11 k-points) and 20 s (bands at 48 k-points) on 4 vCPUs (AMD EPYC).", "r²SCAN+SOC single point with band energies (9 atoms, 48 k-points, with a search for the band edges over many further k-points): 16 s on 16 vCPUs (AMD EPYC).", "Together these used 11 vCPU-minutes."]}}